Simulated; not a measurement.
{"formula": "Ag5CrBr8", "space_group": "Cmmm", "property": "refractive index and optical absorption", "method": {"name": "r²SCAN+U+rVV10 by independent particles, moved to HSE06's gap, without excitons, local fields, phonons or spin–orbit coupling", "program": "dft", "known_error": "We have no test on magnets, and in our tests on 54 other crystals with direct gaps over 1.2 eV, it missed the refractive index measured below the gap by 3% on average."}, "notes": ["The onsets share the error of HSE06's gap. In our tests on 44 magnetic insulators of 3d metals, HSE06 missed the measured gap, mostly an edge of absorption, by 0.7 eV on average, and was usually too wide.", "Coordinates of k are in the reciprocal axes of the conventional cell.", "The remaining notes are on the crystal's structure and ground state.", "In our tests on five chlorides and bromides, the gap in r²SCAN with a U was up to 1.5 eV too narrow.", "r²SCAN+U+rVV10 can choose the wrong magnetic order, or give one to a crystal that really has none."], "caution": "Some of these results are doubtful; see the notes after them.", "structure": {"cell": {"a": 8.006, "b": 11.182, "c": 8.118}, "sites": [["Ag", "2a", 0, 0, 0], ["Ag", "8m", 0.25, 0.25, 0.2399], ["Cr", "2d", 0, 0, 0.5], ["Br", "4i", 0, 0.2571, 0], ["Br", "4j", 0, 0.2274, 0.5], ["Br", "8o", 0.227, 0, 0.2815]], "relaxed_in": "r²SCAN+U+rVV10 (U = 1 eV on Cr)", "starting_structure": "a calculated one, made by putting other elements into a structure from the Materials Project or the Crystallography Open Database and relaxing it with the learned potential PET-OMat"}, "values": {"refractive_index_at_long_wavelengths": 2.16, "electronic_permittivity": 4.65, "refractive_index_at_589_nm": 2.29, "refractive_index_at_589_nm_by_polarisation": {"along a": 2.28, "along b": 2.28, "along c": 2.31}, "birefringence_at_long_wavelengths": 0.029, "birefringence_at_589_nm": 0.028, "abbe_number": null, "onset_of_direct_absorption_at_1_per_μm_eV": 1.97, "onset_above_band_gap_eV": 0.27, "onset_of_direct_absorption_at_10_per_μm_eV": 2.63, "direct_absorption_at_589_nm_per_μm": 1.5, "efficiency_of_an_ideal_solar_cell_0.5_μm_thick_by_direct_absorption_percent": 18.8}, "ground_state": {"method": "r²SCAN+U+rVV10", "program": "dft", "energy_above_hull_meV_per_atom": 27, "magnetic_order": "ferromagnetic", "kind_of_order_is_decided_in_this_method": false}, "notes_on_the_results": {"notes": ["Every transition is moved up by 1.01 eV, which makes the least direct gap 1.74 eV, as in HSE06. The band gap in HSE06 is 1.70 eV, and without phonons nothing is absorbed between the two.", "The transition across r²SCAN+U+rVV10's least direct gap, at the zone-boundary point k = (0, 1, 0), is forbidden or nearly so: its Kane energy 2|p|²/m is under 0.01 eV. The first transition at that point whose mean Kane energy is 1 eV or more lies 2.97 eV higher.", "Some polarisation reaches 1 per μm at 1.92 eV, and at 2.05 eV all of them do, a spread of 0.13 eV. By axis, it is first reached at 2.03 eV along a, 1.92 eV along b and 2.05 eV along c.", "Up to 9 eV, the mean ε₂, smoothed by 0.1 eV, has peaks of 1.1 at 2.6 eV, 2.3 at 4.4 eV and 6.2 at 6.4 eV.", "Light of 589 nm lies above the direct gap, so the index there is the real part of a complex one, which we haven't tested and which can change fast with the wavelength. The mean index rises by 0.1216 from 656 to 486 nm, for an Abbe number of 10.6, which doesn't count, since the crystal absorbs at or near those wavelengths.", "Sunlight (AM1.5G) offers 22.5 mA/cm² above the band gap of 1.70 eV, of which a film 500 nm thick on a mirror, with no reflection at its front, absorbs 14.8. With only the radiative loss of a perfect absorber with that gap, a film's efficiency would be 18.8%. That is as uncertain as the absorption near the edge.", "The shift exceeds the gap that it corrects, so the strength of the absorption near the edge is uncertain. Where that absorption is strong, the index is uncertain too, even at long wavelengths. In a magnet one shift for all transitions is crude, and those within an ion's own shell, which colour many such crystals, are missing.", "The remaining notes are on the crystal's structure and ground state.", "The magnetic order is undecided, since the lowest states are too close to rank with confidence.", "The gap depends on the order: in r²SCAN+U+rVV10 and on the same k-points, another state, with opposed spins and no net moment, has a gap that is 0.09 eV wider."]}, "run_times": {"this_property": ["HSE06 single point with band energies (14 atoms, 3×3×3 k-mesh, bands at 10 k-points, spin-polarised): 30 s on 16 vCPUs (AMD EPYC).", "r²SCAN+U+rVV10 single point with independent-particle optics (14 atoms, 128 k-points, 64-point k-mesh for the optics, 155 bands, k·p interpolation between the k-points, spin-polarised): 47 s on 16 vCPUs (Intel Xeon).", "r²SCAN+U+rVV10 single point with independent-particle optics (14 atoms, 128 k-points, 1 k-point for the optics, 27 empty bands, spin-polarised): 57 s on 16 vCPUs (Intel Xeon).", "Together these used 36 vCPU-minutes."]}}